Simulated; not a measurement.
{"formula": "Zn4SeS3", "space_group": "P-43m", "property": "a dopant's or impurity's charge states, levels and formation energy", "of": {"defect": "P on Se's site"}, "series": ["Guests on Se's site in Zn4SeS3 (P-43m)", "P on Se's site in different crystals"], "results": {"r²SCAN": {"method": {"name": "r²SCAN supercell at one k-point, searched from several starting structures in PBEsol, corrected for its size, and set against HSE06's band edges, with the energies of the states that are stable or nearly so from a larger supercell of 96 atoms", "program": "VASP 6.6.1 for the supercells and the alignment of the band edges, and our DFT code for the host's permittivities, gap in HSE06 and competing phases, with our own scripts for the search, the relaxations and the size correction", "known_error": "As it's run here, 23 levels of single acceptors were 0.20 eV from measured ones on average, or 48% of their mean depth, and mostly too deep. It gave no value for 1 more, which may be the harder ones. The tests of the method as it's run here weren't blind: the calculation, and our rules for which values count, were refined after results on those cases had been seen, though nothing was fitted to them. With earlier builds and no larger supercell, a blind test missed our pass mark on 15 acceptors, whose depths were 0.20 eV from measured ones on average (75% of the mean depth), and mostly too large. Localised holes have come out as much as 0.8 eV too deep, which for Zn in Ga₂O₃ was 108% of the measured depth. Formation energies were checked only for 8 interstitial 3d metals in Si, and were 0.43 eV (16%) from measured ones on average, and mostly too low.", "formation_energies": "They are VASP's, all shifted by under 0.01 eV, which is our DFT code's difference from it on single points at a charge of −1, each with its own elements. That is because VASP's PAW files here are lighter."}, "values": {"host_band_gap_in_HSE06_eV": 3.03, "stable_charges": [1, 0, -1], "transition_levels": [{"charges": "+1/0", "above_valence_band_eV": null, "below_conduction_band_eV": null}, {"charges": "0/-1", "rests_on": "the carrier's orbital in the distorted cell without it, which avoids self-interaction", "above_valence_band_eV": 0.82, "below_conduction_band_eV": 2.22, "kind": "hole localised at the defect"}], "formation_energy_with_fermi_level_at_valence_band_top_eV": {"+4": 1.92, "+3": 1.41, "+2": 1.12, "+1": 1.08, "0": 1.2, "-1": 2.02}, "formation_energy_with_fermi_level_in_mid_gap_eV": 0.5, "growth_for_these_energies": {"favours_the_defect": "most", "chemical_potentials_from_elements_at_0_K_eV": {"P": -0.4, "Se": -1.5}, "in_equilibrium_with": ["the phases into which the crystal would decompose, in its place", "solid Zn₃P₂ from the Materials Project", "solid ZnP₂ from the Materials Project", "solid ZnSe from the Materials Project"]}, "unpaired_electrons": {"+1": null, "0": 1, "-1": 0}}, "bader_charges": {"method": "Bader's partition of r²SCAN's density in our DFT code, on VASP's structures and spins, in units of e. They are usually much smaller than formal charges.", "by_the_cell's_charge": {"+1": {"guest": -0.39, "atom_that_it_replaces": -0.84, "nearest_neighbours": [{"element": "Zn", "count": 3, "mean_charge": 0.88, "in_the_perfect_crystal": 0.93}, {"element": "S", "count": 1, "mean_charge": -0.82, "in_the_perfect_crystal": -0.97}]}, "−1": {"guest": -0.93, "atom_that_it_replaces": -0.84, "nearest_neighbours": [{"element": "Zn", "count": 4, "mean_charge": 0.84, "in_the_perfect_crystal": 0.93}]}}}, "second_code": {"method": "Our DFT code repeated the stable states in r²SCAN as single points on VASP's structures and spins, with its own PAW files and its own energies of the elements. It then searched each for a lower electronic state, with the spin free and the atoms held. The structures, the band edges, any change in a larger supercell and any hydrogen-like estimate are taken from the first calculation, so those aren't checked. For a localised carrier only the closed shell at its structure was repeated, since its energy is taken from that.", "levels_above_valence_band": {"(0/−1)": {"VASP_eV": 0.82, "dft_eV": 0.81, "difference_as_percent_of_the_gap": -0.3}}, "formation_energy_from_the_elements_in_mid_gap": {"VASP_eV": 1.61, "dft_eV": 1.61, "difference_as_percent": 0.1}, "search_by_charge": {"+1": "It found no state more than 0.05 eV lower.", "−1": "It found no state more than 0.05 eV lower."}}}, "HSE06": {"method": {"name": "HSE06 supercell at one k-point, with the atoms relaxed from where r²SCAN left them after a search in PBEsol, and corrected for its size, with r²SCAN's changes of energy in a larger supercell of 96 atoms", "program": "Our DFT code, after the semilocal runs in VASP 6.6.1, with our own scripts for the search, the relaxations and the size correction", "known_error": "As it's run here, 22 levels of single acceptors were 0.12 eV from measured ones on average, or 29% of their mean depth. It gave no value for 2 more, which may be the harder ones. The tests of the method as it's run here weren't blind: the calculation, and our rules for which values count, were refined after results on those cases had been seen, though nothing was fitted to them. It usually binds a localised hole less deeply than the study in r²SCAN does."}, "values": {"host_band_gap_eV": 3.03, "stable_charges": [1, 0, -1], "transition_levels": [{"charges": "+1/0", "above_valence_band_eV": 0.43, "below_conduction_band_eV": 2.61}, {"charges": "0/-1", "above_valence_band_eV": 0.69, "below_conduction_band_eV": 2.34}], "capture_of_a_carrier": {"charge_before": 0, "captures": "electron", "zero_phonon_line_eV": 2.34, "relaxation_energy_eV": 0.45, "mean_phonon_energy_meV": 28, "huang_rhys_factor": 15.7, "classical_barrier_to_nonradiative_capture_eV": 2.02, "emission_peak_if_radiative_eV": 1.9, "emission_width_at_300_K_eV": 0.38}}}, "DD-RSH-CAM": {"method": {"name": "DD-RSH-CAM supercell at one k-point, with the atoms relaxed from where r²SCAN left them after a search in PBEsol, and corrected for its size, with r²SCAN's changes of energy in a larger supercell of 96 atoms", "program": "Our DFT code, after the semilocal runs in VASP 6.6.1, with our own scripts for the search, the relaxations and the size correction", "known_error": "As it's run here, 20 levels of single acceptors were 0.53 eV from measured ones on average, or 122% of their mean depth, and mostly too deep. We count that as a miss. It gave no value for 4 more, which may be the harder ones. The tests of the method as it's run here weren't blind: the calculation, and our rules for which values count, were refined after results on those cases had been seen, though nothing was fitted to them. Localised holes have come out over 1 eV too deep, which for Li in MgO is over 150% of the measured depth."}, "values": {"host_band_gap_eV": 3.71, "stable_charges": [3, 1, 0, -1], "further_charges_may_be_stable": true, "transition_levels": [{"charges": "+3/+1", "above_valence_band_eV": 0.29, "below_conduction_band_eV": 3.42}, {"charges": "+1/0", "above_valence_band_eV": 0.75, "below_conduction_band_eV": 2.96}, {"charges": "0/-1", "above_valence_band_eV": 1.12, "below_conduction_band_eV": 2.59}], "capture_of_a_carrier": {"charge_before": 0, "captures": "electron", "zero_phonon_line_eV": 2.59, "relaxation_energy_eV": 0.52, "mean_phonon_energy_meV": 28, "huang_rhys_factor": 18.5, "classical_barrier_to_nonradiative_capture_eV": 2.04, "emission_peak_if_radiative_eV": 2.07, "emission_width_at_300_K_eV": 0.41}}}}, "formation_energy_from_the_elements_in_mid_gap": {"about": "The guest comes from its element at 0 K, and any atom that it replaces returns to its own, so no compound limits their chemical potentials. The Fermi level is in the middle of HSE06's gap, and each method has its own lowest charge there. The elements have r²SCAN's structures and magnetic orders in each method, but for weak moments and moves worth under 0.05 eV, and any change that r²SCAN found in a larger supercell is added in each. Unless it's noted otherwise, the r²SCAN and rev-vdW-DF2 values are VASP's, shifted by our DFT code's difference from it on single points in r²SCAN. The HSE06 value comes from the same code and supercells as its levels, with no dispersion forces. The rev-vdW-DF2 value comes from single points in VASP on r²SCAN's structures and spins, at each charge within 0.5 eV of the lowest in r²SCAN. HSE06's and rev-vdW-DF2's formation energies haven't been checked against measurements.", "r²SCAN": {"program": "VASP, shifted towards our DFT code", "charge": -1, "energy_eV": 1.61}, "HSE06": {"program": "our DFT code", "charge": -1, "energy_eV": 1.74, "by_charge_with_fermi_level_at_valence_band_top_eV": {"+1": 2.14, "0": 2.57, "−1": 3.26}}, "rev-vdW-DF2": {"program": "VASP, shifted towards our DFT code", "charge": -1, "energy_eV": 1.42}, "agreement": {"on_the_sign": "they agree", "spread_eV": 0.32, "spread_as_percent_of_the_mean_size": 20}}, "explaining_quantities": {"about": "These are for the first supercell, and the charges that came out stable, except those whose energy is only an estimate. Each functional relaxes from the last one's structure, and stops once it's predicted to gain under 8 meV more (16 in r²SCAN, after its first step), so distances may be a few hundredths of an Å off its own minimum, or still the last one's. One k-point can split bonds that should be equal, by as much as 6% for a soft centre in a narrow gap, and so a splitting of that size doesn't show a real distortion. A guest's move off its site may be false too. Orbitals are Kohn–Sham ones at the supercell's one k-point, which misses the band edges, and count from that functional's own valence-band top with no correction for the cell's charge, so they aren't transition levels. The nearest atoms needn't all be bonded.", "host_band_edges_on_r²SCAN's_structure_with_the_mean_potentials_aligned": {"r²SCAN": {"valence_band_top_eV": 0.0, "conduction_band_bottom_eV": 2.4}, "HSE06": {"valence_band_top_eV": -0.42, "conduction_band_bottom_eV": 2.62}}, "host_static_permittivity_in_r²SCAN_principal_values": [8.8, 8.8, 8.8], "r²SCAN": {"moments_and_shares": "within VASP's atomic spheres", "nearest_atoms_of_the_replaced_atom_Å": {"Zn": [2.42, 2.42, 2.42, 2.42]}, "by_charge": {"+1": {"is_settled": false, "nearest_atoms_Å": {"S": [2.23], "Zn": [2.27, 2.32, 2.33]}, "guest_off_its_site_Å": 0.84, "largest_move_of_a_host_atom_Å": 0.91, "the_cell's_moment_μB": 0, "highest_filled_orbital": {"eV": -0.03, "percent_on_the_guest": 25}, "lowest_empty_orbital": {"eV": 2.61, "percent_on_the_guest": 23}}, "0": {"nearest_atoms_Å": {"Zn": [2.31, 2.32, 2.34, 2.37]}, "guest_off_its_site_Å": 0.03, "largest_move_of_a_host_atom_Å": 0.15, "percent_of_the_trapped_carrier_on_the_guest": 34}, "-1": {"no_atom_moved_in_this_functional": true, "nearest_atoms_Å": {"Zn": [2.26, 2.27, 2.27, 2.27]}, "guest_off_its_site_Å": 0.0, "largest_move_of_a_host_atom_Å": 0.16, "the_cell's_moment_μB": 0, "highest_filled_orbital": {"eV": 0.08, "percent_on_the_guest": 26}, "lowest_empty_orbital": {"eV": 3.82, "percent_on_the_guest": 0}}}}, "HSE06": {"moments_and_shares": "Hirshfeld's and Voronoi's, in our DFT code", "nearest_atoms_of_the_replaced_atom_Å": {"Zn": [2.42, 2.42, 2.42, 2.42]}, "by_charge": {"+1": {"nearest_atoms_Å": {"S": [2.22], "Zn": [2.29, 2.34, 2.34]}, "guest_off_its_site_Å": 0.87, "largest_move_of_a_host_atom_Å": 0.89, "the_cell's_moment_μB": 0, "highest_filled_orbital": {"eV": 0.04, "percent_on_the_guest": 32}, "lowest_empty_orbital": {"eV": 3.38, "percent_on_the_guest": 22}}, "0": {"nearest_atoms_Å": {"Zn": [2.33, 2.34, 2.36, 2.39]}, "guest_off_its_site_Å": 0.03, "largest_move_of_a_host_atom_Å": 0.14, "the_cell's_moment_μB": 1, "moment_on_the_guest_μB": 0.48, "highest_filled_orbital": {"eV": -0.21, "percent_on_the_guest": 29}, "lowest_empty_orbital": {"eV": 0.88, "percent_on_the_guest": 43}}, "-1": {"no_atom_moved_in_this_functional": true, "nearest_atoms_Å": {"Zn": [2.26, 2.27, 2.27, 2.27]}, "guest_off_its_site_Å": 0.0, "largest_move_of_a_host_atom_Å": 0.16, "the_cell's_moment_μB": 0, "highest_filled_orbital": {"eV": 0.11, "percent_on_the_guest": 34}, "lowest_empty_orbital": {"eV": 4.49, "percent_on_the_guest": 0}}}}, "DD-RSH-CAM": {"moments_and_shares": "Hirshfeld's and Voronoi's, in our DFT code", "nearest_atoms_of_the_replaced_atom_Å": {"Zn": [2.42, 2.42, 2.42, 2.42]}, "by_charge": {"+3": {"nearest_atoms_Å": {"S": [2.13, 2.15], "Zn": [2.37, 2.47]}, "guest_off_its_site_Å": 1.61, "largest_move_of_a_host_atom_Å": 0.8, "the_cell's_moment_μB": 0, "highest_filled_orbital": {"eV": 0.13, "percent_on_the_guest": 32}, "lowest_empty_orbital": {"eV": 3.69, "percent_on_the_guest": 22}}, "+1": {"nearest_atoms_Å": {"S": [2.2], "Zn": [2.35, 2.36]}, "guest_off_its_site_Å": 0.87, "largest_move_of_a_host_atom_Å": 0.89, "the_cell's_moment_μB": 0, "highest_filled_orbital": {"eV": 0.17, "percent_on_the_guest": 35}, "lowest_empty_orbital": {"eV": 3.91, "percent_on_the_guest": 22}}, "0": {"nearest_atoms_Å": {"Zn": [2.35, 2.36, 2.38, 2.41]}, "guest_off_its_site_Å": 0.04, "largest_move_of_a_host_atom_Å": 0.15, "the_cell's_moment_μB": 1, "moment_on_the_guest_μB": 0.52, "highest_filled_orbital": {"eV": -0.09, "percent_on_the_guest": 34}, "lowest_empty_orbital": {"eV": 1.59, "percent_on_the_guest": 46}}, "-1": {"nearest_atoms_Å": {"Zn": [2.29, 2.29, 2.29, 2.29]}, "guest_off_its_site_Å": 0.01, "largest_move_of_a_host_atom_Å": 0.14, "the_cell's_moment_μB": 0, "highest_filled_orbital": {"eV": 0.29, "percent_on_the_guest": 38}, "lowest_empty_orbital": {"eV": 5.16, "percent_on_the_guest": 0}}}}}, "structure": {"host": {"relaxed_in": "r²SCAN", "relaxed_by": "our DFT code", "cell": {"a": 5.459}, "sites": [["Zn", "4e", 0.2564, 0.2564, 0.2564], ["Se", "1a", 0, 0, 0], ["S", "3c", 0, 0.5, 0.5]], "starting_structure": "an ordered model of a disordered alloy, made by putting other elements into a structure from the Materials Project or the Crystallography Open Database and relaxing it with the learned potential PET-OMat"}, "defect_in_r²SCAN": {"supercell_vectors_Å": [[-5.459, -5.459, 5.459], [-5.459, 5.459, 5.459], [-5.459, 0.0, -10.918]], "the_16_nearest_atoms_from_the_guest_by_charge_Å": {"+1, not settled": [["S", -0.01, 1.58, 1.58], ["Zn", 2.12, 0.57, 0.56], ["Zn", -1.15, -1.81, 0.9], ["Zn", -1.16, 0.87, -1.82], ["S", -2.67, 2.21, -0.62], ["S", -2.67, -0.62, 2.23], ["Zn", 1.9, -2.13, -2.15], ["Zn", -1.21, 0.69, 3.42], ["Zn", -1.25, 3.43, 0.71], ["S", 0.33, -3.23, 2.11], ["S", 0.25, 2.12, -3.24], ["S", 3.17, -0.61, 2.18], ["S", 3.16, 2.2, -0.62], ["S", -2.41, -3.23, -0.5], ["Zn", -3.88, 0.86, 0.86], ["S", -2.41, -0.53, -3.24]], "0": [["Zn", 1.36, -1.27, -1.37], ["Zn", 1.35, 1.24, 1.42], ["Zn", -1.44, 1.25, -1.36], ["Zn", -1.42, -1.27, 1.4], ["S", -0.03, 2.67, -2.68], ["S", 2.68, 2.67, 0.02], ["S", -0.03, -2.69, 2.7], ["S", 2.7, -2.71, -0.01], ["S", 0.0, -2.71, -2.7], ["S", 0.0, 2.69, 2.72], ["S", -2.73, 2.68, 0.01], ["S", -2.72, -2.7, 0.03], ["S", 2.75, 0.0, -2.75], ["S", 2.75, -0.03, 2.78], ["S", -2.78, -0.04, -2.75], ["S", -2.78, 0.0, 2.77]], "-1": [["Zn", 1.31, -1.31, -1.3], ["Zn", -1.31, 1.31, -1.31], ["Zn", -1.31, -1.31, 1.31], ["Zn", 1.3, 1.32, 1.31], ["S", 2.73, -0.01, -2.72], ["S", -2.72, 0.01, -2.72], ["S", -2.72, 2.73, 0.0], ["S", 0.0, 2.73, -2.72], ["S", 0.01, -2.73, -2.72], ["S", -2.73, -0.01, 2.73], ["S", 2.73, 2.73, 0.01], ["S", -2.73, -2.73, 0.01], ["S", 0.01, 2.73, 2.73], ["S", 2.73, 0.01, 2.73], ["S", 2.73, -2.73, -0.01], ["S", -0.01, -2.73, 2.73]]}}}, "notes": {"on all the methods": ["Charges from +5 to −1 were calculated, in a supercell of 48 atoms whose images lie 9.5 Å apart. There, at one mean-value k-point, away from Γ, VASP relaxed 101 defect structures with PBEsol, and then, with r²SCAN, the best at each charge that the defect held. A relaxation stops, often at its first step in the second functional, once it is predicted to gain under 4 meV more in the first or 8 meV in the second (16 after its first step), and that gain is counted. One that runs out of steps may have up to 50 meV left. The size correction (after Kumagai and Oba) uses a static permittivity of 8.8. Of the structures in PBEsol, 52 began from random distortions, at charges of +3, +2, +1, 0 and −1, and three of these came to no usable end. Where PBEsol left other forms near the best there, the lowest few were relaxed in r²SCAN too. Last, 13 in PBEsol began from the best structure of a nearby charge. That stage found no clearly lower state that is counted.", "Only the nearest neighbours are listed, so longer bonds may be left out.", "Every value leaves out spin–orbit coupling, which in r²SCAN narrows the host's gap by 0.05 eV (2%).", "The host was relaxed with its symmetry kept. On a coarser k-mesh that both codes took, VASP's gap with the supercell's PAW files differs from our DFT code's in HSE06 by −0.020 eV (−0.7%), and in DD-RSH-CAM by −0.018 eV (−0.5%).", "DD-RSH-CAM's share of exact exchange comes from the electronic permittivity in r²SCAN, and wasn't made self-consistent. Fitted to the screening in the random-phase approximation on r²SCAN's bands, its inverse range is 1.28 Å⁻¹.", "The search can still miss a lower structure. In 91 settled defects of a random sample, twelve further random starting structures at each charge that they held lowered the least energy at some Fermi level by over 0.1 eV in 11, in r²SCAN's first supercell. The median of those falls was 0.4 eV (17% of the gap), and the largest 1.9 eV. Counting unstable charges too, 27 of 424 states fell by over 0.1 eV. This record's values include no such further random structures.", "To scale any error here, 0.1 eV is 3.3% of this crystal's gap in HSE06. The tests and other runs of ours that the methods' notes cite mostly used earlier builds of the programs."], "on r²SCAN": ["Aligned by the mean electrostatic potential, HSE06's valence-band top lies 0.42 eV below r²SCAN's, and its conduction-band bottom 0.22 eV above r²SCAN's, whose gap is 2.40 eV with the supercell's settings. Unless it is said below, a deep level stays put while those edges move, so its depth changes by that edge's shift.", "With r²SCAN, VASP also relaxed the states that are stable or nearly so in a larger supercell, of 96 atoms whose images lie 13.4 Å apart, and corrected them likewise. That changed their energies by +0.29 eV at +3, +0.01 eV at +2, −0.03 eV at +1, −0.04 eV at 0, −0.06 eV at 0 with the hole trapped and −0.01 eV at −1. The results include those changes, while the structures and the relaxation that follows a capture are the first cell's. Any other charge takes the change of the nearest one that was repeated without a trapped carrier. Counting from the valence-band top, the first cell alone gave (+1/0) unsettled at 0.16 eV; (0/−1) at 0.76 eV.", "The level (+1/0) isn't settled, since if the localised hole comes out too deep, it comes out too near the valence band. The crossing (+1/−1) doesn't depend on that, and lies 0.47 eV above the valence-band top. At the level (0/−1) the hole is localised on a single P (one with 4 Zn neighbours). Its energy is taken from the orbital that it empties, in the distorted cell with that orbital filled, since r²SCAN would spread it out, and moves with the valence-band top from r²SCAN to HSE06.", "At a charge of −1, it has 4 Zn at 2.27 Å, where Se had 4 Zn at 2.42 Å. At a charge of +1, it has 1 S at 2.23 Å and 3 Zn at 2.27 to 2.33 Å, where Se had 4 Zn at 2.42 Å (of which 1 Zn is now 3.57 Å away), and lies 0.8 Å off the site, and one S atom has moved 0.9 Å towards the defect's site. At a charge of 0 the defect has the localised hole. 34% of its orbital is on one P, with 17% in all on two Zn nearby. The P's 4 bonds to Zn, of 2.27 Å, lengthen by between 0.04 and 0.10 Å.", "At a charge of +3 it or the atoms near it can rearrange, but the best such structure that was found misses being stable by 0.33 eV where it comes nearest: it has 2 S at 2.16 Å and 2 Zn at 2.34 to 2.44 Å, where Se had 4 Zn at 2.42 Å (of which 2 Zn are now 3.18 to 4.34 Å away), and lies 1.6 Å off the site, and one S atom has moved 0.8 Å towards the defect's site.", "These energies put the crystal 8 meV per atom above its competing phases of other formulas, which is within the functional's error, so it is taken as level with them, which narrows the chemical potentials' range or fixes them.", "The following capture's numbers are only for information, and aren't settled, since the carrier is loosely trapped, and in an earlier test in GaN such a one's emission came out 0.8 eV too low, or 23% of its gap. At a charge of 0 the defect can capture an electron from the conduction-band bottom, which frees 2.22 eV. The atoms then move, by 2.6 amu^½ Å in mass-weighted distance, and give 0.37 eV to phonons, so the emission peaks at 1.85 eV. Of that relaxation, 0.13 eV is the correction for the cell's size, mostly for the ions' polarisation beyond it. The motion and its forces are only those within the cell. By the forces that set off that motion, the phonons' mean energy is 29 meV, and so the Huang–Rhys factor is 13. That makes the band 0.24 eV wide at half its height in the cold, and 0.34 eV at 300 K. The two states' parabolas cross 2.3 eV up, which is the classical barrier to capture without light. Any error in HSE06's gap passes into these energies.", "The spin isn't settled, since in the first supercell, with two unpaired electrons the charge of +1 lies only about 0.13 eV higher than with none.", "These numbers aren't settled, and are only for information. Counted from the valence-band top, the runs put the level (+1/0) at 0.12 eV.", "With the Fermi level at the valence-band top, the formation energy is 2.38 eV at a charge of +5. By these runs that charge is never stable, and in a larger cell the defect may not keep it.", "With the Fermi level less than 1.02 eV below the conduction-band bottom its energy is below zero, so it would form until it had pushed the Fermi level back.", "The size correction reaches 2.5 eV in the first supercell, so the energy at a charge of +4 is less sure. In GaN, two holes that spread as far over their neighbours as this one still came out about 0.2 eV too deep, or 6% of its gap, in the larger supercell. HSE06 often makes so wide a gap too narrow, by a few tenths of an eV or, in the widest, by over 2 eV, so levels may lie further from one edge or both than is given, and one just inside the true gap may be missed. The edges' error also passes into the formation energies of charged states, and of those with a shallow or localised carrier.", "The chemical potentials rest on energies at 0 K in r²SCAN, by our DFT code, of the elements, the host and any competing phases, each relaxed within its symmetry and searched for lower magnetic states in small cells. Those phases were picked from lists of known and predicted crystals by earlier calculations and learned potentials' estimates, so one may have been missed. Unmeasured cells that seem to be only the host with a little of the guest weren't counted."], "on HSE06": ["Our DFT code then relaxed the perfect cell and nine of the defect's structures in HSE06, on the same lattice. The perfect cell's atoms hardly moved. The valence-band top and the gap of 3.03 eV are HSE06's by our DFT code for the crystal's own cell, whose atoms were relaxed likewise, but on a k-mesh and with its symmetry kept. That hardly changed the gap.", "At each structure's end our DFT code searched for a lower electronic state, with the net spin free. The atoms were held in that search, so it can miss a state that is lower only once they have moved. For the states that count it found none more than 0.03 eV lower.", "With r²SCAN, VASP also relaxed the states that are stable or nearly so in a larger supercell, of 96 atoms whose images lie 13.4 Å apart, and corrected them likewise. That changed their energies by +0.29 eV at +3, +0.01 eV at +2, −0.03 eV at +1, −0.06 eV at 0 and −0.01 eV at −1. HSE06 wasn't run in that cell, and its energies at those charges are given the same changes. Any other charge takes the change of the nearest one that was repeated without a trapped carrier. Where its own hole is spread and not trapped, that state takes the change of the one without it.", "As the Fermi level rises through the gap, the defect's charge goes from +1 to 0, then −1. (+1/0) lies 0.43 eV above the valence-band top and 2.61 eV below the conduction-band bottom. (0/−1) lies 0.69 eV above the valence-band top and 2.34 eV below the conduction-band bottom.", "Counting from the valence-band top, the study from r²SCAN's energies, in the same gap, has (+1/0) unsettled at 0.12 eV; (0/−1) at 0.82 eV. That study's energy at a charge of 0 isn't plain r²SCAN's, whose self-interaction tends to spread a carrier. The trapped hole's energy is taken from its orbital, as calculated in the same structure without that carrier.", "At a charge of −1, it has 4 Zn at 2.27 Å, where Se had 4 Zn at 2.42 Å. At a charge of 0, with one unpaired electron and 48% of the atoms' spin on one P, it has 4 Zn at 2.33 to 2.39 Å, where Se had 4 Zn at 2.42 Å. At a charge of +1, it has 1 S at 2.22 Å and 3 Zn at 2.29 to 2.34 Å, where Se had 4 Zn at 2.42 Å (of which 1 Zn is now 3.59 Å away), and lies 0.9 Å off the site, and one S atom has moved 0.9 Å towards the defect's site.", "At a charge of +3 it can rearrange, but the best such structure that was found misses being stable by 0.18 eV where it comes nearest: it has 2 S at 2.15 Å and 2 Zn at 2.35 to 2.44 Å, where Se had 4 Zn at 2.42 Å (of which 2 Zn are now 3.18 to 4.33 Å away), and lies 1.6 Å off the site, and one S atom has moved 0.8 Å towards the defect's site.", "The defect's own relaxation in HSE06 gained 0.01 eV at +5, 0.01 eV at +4, 0.01 eV at +3, 0.02 eV at +2, 0.01 eV at +1, 0.01 eV at 0 and 0.00 eV at −1. With self-interaction taken out, the study in r²SCAN traps a hole 0.82 eV from the valence-band top, at a charge of 0. Methods can differ by half an eV or more on such a carrier, even on one structure.", "At a charge of 0 the defect can capture an electron from the conduction-band bottom, which frees 2.34 eV. The atoms then move, by 3.0 amu^½ Å in mass-weighted distance, and give 0.45 eV to phonons, so the emission peaks at 1.90 eV. Of that relaxation, 0.13 eV is the correction for the cell's size, mostly for the ions' polarisation beyond it. The motion and its forces are only those within the cell. By the forces that set off that motion, the phonons' mean energy is 28 meV, and so the Huang–Rhys factor is 16. That makes the band 0.27 eV wide at half its height in the cold, and 0.38 eV at 300 K. The two states' parabolas cross 2.0 eV up, which is the classical barrier to capture without light. Any error in HSE06's gap passes into these energies. Stiff modes rule the phonons' mean energy, so the Huang–Rhys factor is a lower bound. This hybrid's light, as it's calculated here, wasn't checked against measurement.", "HSE06 often makes so wide a gap too narrow, by a few tenths of an eV or, in the widest, by over 2 eV, so levels may lie further from one edge or both than is given, and one just inside the true gap may be missed."], "on DD-RSH-CAM": ["Our DFT code then relaxed the perfect cell and nine of the defect's structures in DD-RSH-CAM, on the same lattice. The perfect cell's atoms hardly moved. The valence-band top and the gap of 3.71 eV are DD-RSH-CAM's by our DFT code for the crystal's own cell, whose atoms were relaxed likewise, but on a k-mesh and with its symmetry kept. That widened the gap by 0.01 eV. DD-RSH-CAM's share of exact exchange falls from 100% at short range to 18% at long range, which is the inverse of the crystal's electronic permittivity, and is half way between at 0.4 Å.", "At each structure's end our DFT code searched for a lower electronic state, with the net spin free. The atoms were held in that search, so it can miss a state that is lower only once they have moved. For the states that count it found none more than 0.03 eV lower.", "With r²SCAN, VASP also relaxed the states that are stable or nearly so in a larger supercell, of 96 atoms whose images lie 13.4 Å apart, and corrected them likewise. That changed their energies by +0.29 eV at +3, +0.01 eV at +2, −0.03 eV at +1, −0.06 eV at 0 and −0.01 eV at −1. DD-RSH-CAM wasn't run in that cell, and its energies at those charges are given the same changes. Any other charge takes the change of the nearest one that was repeated without a trapped carrier. Where its own hole is spread and not trapped, that state takes the change of the one without it.", "As the Fermi level rises through the gap, the defect's charge goes from +3 to +1, then 0, then −1. (+3/+1) lies 0.29 eV above the valence-band top and 3.42 eV below the conduction-band bottom. It takes more than one electron at once, but there the charge +2 lies 0.03 eV higher, so near that a negative U isn't shown. (+1/0) lies 0.75 eV above the valence-band top and 2.96 eV below the conduction-band bottom. (0/−1) lies 1.12 eV above the valence-band top and 2.59 eV below the conduction-band bottom.", "Counting from the valence-band top, the study from r²SCAN's energies, in HSE06's gap of 3.0 eV, has (+1/0) unsettled at 0.12 eV; (0/−1) at 0.82 eV. That puts (0/−1) 2.22 eV below HSE06's conduction-band bottom. That study's energy at a charge of 0 isn't plain r²SCAN's, whose self-interaction tends to spread a carrier. The trapped hole's energy is taken from its orbital, as calculated in the same structure without that carrier.", "At a charge of −1, it has 4 Zn at 2.29 Å, where Se had 4 Zn at 2.42 Å. At a charge of 0, with one unpaired electron and 52% of the atoms' spin on one P, it has 4 Zn at 2.35 to 2.41 Å, where Se had 4 Zn at 2.42 Å. At a charge of +1, it has 1 S at 2.20 Å and 3 Zn at 2.30 to 2.36 Å, where Se had 4 Zn at 2.42 Å (of which 1 Zn is now 3.50 Å away), and lies 0.9 Å off the site, and one S atom has moved 0.9 Å towards the defect's site. At a charge of +3, it has 2 S at 2.14 Å and 2 Zn at 2.37 to 2.47 Å, where Se had 4 Zn at 2.42 Å (of which 2 Zn are now 3.16 to 4.31 Å away), and lies 1.6 Å off the site, and one S atom has moved 0.8 Å towards the defect's site.", "At a charge of +5 it can rearrange, but the best such structure that was found misses being stable by 0.15 eV where it comes nearest: it has 3 S at 2.12 Å, where Se had 4 Zn at 2.42 Å (of which 4 Zn are now 2.94 to 4.66 Å away), and lies 2.1 Å off the site.", "The defect's own relaxation in DD-RSH-CAM gained 0.04 eV at +5, 0.03 eV at +4, 0.05 eV at +3, 0.06 eV at +2, 0.04 eV at +1, 0.03 eV at 0 and 0.01 eV at −1. With self-interaction taken out, the study in r²SCAN traps a hole 0.82 eV from the valence-band top, at a charge of 0. Methods can differ by half an eV or more on such a carrier, even on one structure.", "At a charge of 0 the defect can capture an electron from the conduction-band bottom, which frees 2.59 eV. The atoms then move, by 3.2 amu^½ Å in mass-weighted distance, and give 0.52 eV to phonons, so the emission peaks at 2.07 eV. Of that relaxation, 0.13 eV is the correction for the cell's size, mostly for the ions' polarisation beyond it. The motion and its forces are only those within the cell. By the forces that set off that motion, the phonons' mean energy is 28 meV, and so the Huang–Rhys factor is 18. That makes the band 0.29 eV wide at half its height in the cold, and 0.41 eV at 300 K. The two states' parabolas cross 2.0 eV up, which is the classical barrier to capture without light. Any error in DD-RSH-CAM's gap passes into these energies. Stiff modes rule the phonons' mean energy, so the Huang–Rhys factor is a lower bound. This hybrid's light, as it's calculated here, wasn't checked against measurement.", "That near the valence-band top, and at so high a charge, (+3/+1) may not lie in the gap at all, given the error of the correction for the cell's size."]}, "run_times": ["HSE06 single point, with a search for lower states, in our DFT code, 2 runs (48 atoms): 45 to 111 s each on 8 vCPUs (AMD EPYC).", "HSE06 relaxation, with a search for lower states, in our DFT code, 10 runs (48 atoms): 55 to 366 s each on 8 vCPUs (AMD EPYC, Intel Xeon).", "HSE06 band edges of the host in our DFT code (8 atoms): 5 s on 16 vCPUs (AMD EPYC).", "HSE06 relaxation of the host's own cell in our DFT code (8 atoms): 12 s on 8 vCPUs (AMD EPYC).", "HSE06 band edges of the host in our DFT code (8 atoms): 9 s on 8 vCPUs (AMD EPYC).", "DD-RSH-CAM single point, with a search for lower states, in our DFT code, 2 runs (48 atoms): 89 to 128 s each on 8 vCPUs (AMD EPYC).", "DD-RSH-CAM relaxation, with a search for lower states, in our DFT code, 10 runs (48 atoms): 63 to 707 s each on 8 vCPUs (AMD EPYC, Intel Xeon).", "DD-RSH-CAM band edges of the host in our DFT code (8 atoms): 8 s on 16 vCPUs (AMD EPYC).", "DD-RSH-CAM relaxation of the host's own cell in our DFT code (8 atoms): 11 s on 8 vCPUs (AMD EPYC).", "DD-RSH-CAM band edges of the host in our DFT code (8 atoms): 12 s on 8 vCPUs (AMD EPYC).", "HSE06 single point of a reference in our DFT code, 2 runs (3 to 4 atoms): 9 to 17 s each on 8 vCPUs (AMD EPYC).", "r²SCAN single point, with a search for lower states, in our DFT code, 4 runs (48 atoms): 29 to 50 s each on 8 vCPUs (AMD EPYC, Intel Xeon).", "r²SCAN single point of a reference in our DFT code, 2 runs (3 to 4 atoms): 3 to 4 s each on 8 vCPUs (AMD EPYC)."]}